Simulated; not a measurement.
{"formula": "Tl3NpBr6", "space_group": "P2_1/c", "property": "magnetic ground state among collinear orders", "method": {"name": "r²SCAN+U (U = 1 eV on Np)", "program": "dft", "known_error": "Our tests don't give its error for the magnetic order of a compound of Np or Pu, and it can choose the wrong order, or give one to a crystal that really has none."}, "notes": ["The moments are spins alone, and a site's is that within a sphere whose radius is about 0.4 of its atom's shortest bond.", "The values with spin–orbit coupling rest on a further run, with no atom moved and the spins started along c. All the others leave it out. A small change in an actinide's spin doesn't show that the coupling matters little.", "The moments on neptunium are the spins alone, without the orbital moment, which opposes the spin and is usually as large or larger. The real moments on neptunium, and their order, may be quite different, or they may vanish.", "This is the lowest state found from six collinear starts.", "With spin–orbit coupling a gap in r²SCAN+U is usually too narrow, so it needn't be nearer the real one than the gap without."], "caution": "Some of these results are doubtful; see the notes after them.", "values": {"magnetic_order": "ferromagnetic", "kind_of_order_is_decided_in_this_method": false, "net_moment_μB_per_formula_unit": 4.0, "magnetisation_T": 0.12, "site_moments_μB": {"Np": 3.77}, "with_spin_orbit": {"sizes_of_spin_moments_μB": {"Np": 3.65}, "net_spin_moment_μB_per_formula_unit": 3.88}, "without_it_on_the_same_k_points": {"sizes_of_spin_moments_μB": {"Np": 3.77}, "net_spin_moment_μB_per_formula_unit": 4.0}}, "structure": {"cell": {"a": 7.675, "b": 8.714, "c": 13.042, "beta": 120.99}, "sites": [["Tl", "2a", 0, 0, 0], ["Tl", "4e", 0.1973, 0.0909, 0.7369], ["Np", "2d", 0.5, 0, 0.5], ["Br", "4e", 0.1345, 0.1657, 0.4477], ["Br", "4e", 0.2686, 0.7153, 0.4206], ["Br", "4e", 0.4146, 0.0682, 0.2603]], "relaxed_in": "r²SCAN+U (U = 1 eV on Np)", "starting_structure": "a calculated one from the Alexandria database"}, "ground_state": {"method": "r²SCAN+U", "program": "dft", "energy_above_hull_meV_per_atom": 28}, "notes_on_the_results": {"notes": ["The magnetic order is undecided, since the lowest states are too close to rank with confidence. One of them has opposed spins and no net moment, and the values are for another. The spins lie 7.7 Å or more apart and hardly couple, so they would be paramagnetic at all but the lowest temperatures.", "The electrons with a U may settle in several states, and this is the lowest that a search found in this cell."]}}